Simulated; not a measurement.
{"material": "amorphous Si₆₀La₂₅Al₁₅ oxynitride with 48% N", "family": "silicate glasses and oxynitrides", "design": {"base": "Si", "second": "Al", "second_percent": 15, "third": "La", "third_percent": 25, "fourth": null, "fourth_percent": 0, "nitrogen": 48}, "nominal_atomic_percent": {"Al": 6.12, "La": 10.2, "N": 28.42, "O": 30.79, "Si": 24.47}, "method": "One cell of this glass, which learned potentials quenched from the melt and DFT then relaxed. One cell's values scatter about the glass's. Springs kept the hot anions from pairing. So fast a quench leaves more disorder than a real glass has, and the composition may really crystallise or unmix. VASP then calculated the cells in r²SCAN+rVV10 at one k-point, without spin. A cell counts as relaxed if no force is over 0.15 eV/Å. A learned potential proposes how the ions follow a strain or a field, and directions in which it slides are pinned. That can leave one cell's modulus a fifth too high. The moduli are Voigt's averages, an upper bound. Neighbours are counted within 1.32 times the cation's usual distance to its three nearest anions, and their means are over the cations. The mean bond length averages each kind of bond's median. The formation energy is from the elements' crystals and molecules, whose runs had their own cutoff and k-meshes, with no correction. The electrons' responses are plain r²SCAN's. The spectrum is of independent electrons on a finer mesh, with the empty bands raised by HSE06's shift. Tauc's line is fitted where α is 30,000 to 200,000 per cm, and no gap is given where it ends well below the cells' lowest transitions. The index is at 633 nm, from ε∞ in a finite field, with that spectrum's dispersion.", "check_against_measurements": {"summary": "Against measurements on dense films and bulk glasses of oxides and oxynitrides, this method's mean error, and its root-mean-square error in a change, were: density 1% low and 5% (45 cases); Young's modulus 18% low and 21% (29 cases); index 1% high and 3% (34 cases); dielectric constant κ 3% low and 37% (76 cases); Tauc gap 13% low and 23% (31 cases, and 1 with no value). Over amorphous materials of all sorts, they were 1% high and 2% for 50 bond lengths, and 1% high and 13% for 53 coordination numbers. No formation energy or thermal conductivity was compared.", "properties": {"density": {"bar": "met", "least_change_taken_as_resolved": "12%"}, "Young's modulus": {"bar": "missed, with an error in a change of 21% (23% among films), against a bar of 11% and 64% for predicting no change", "least_change_taken_as_resolved": "26%"}, "refractive index": {"bar": "missed, with an error in a change of 4.1% among films, against a bar of 3.5% and 19% for predicting no change", "least_change_taken_as_resolved": "7%"}, "dielectric constant κ": {"bar": "missed, with an error in a change of 37% (45% among films), against a bar of 15% and 90% for predicting no change", "least_change_taken_as_resolved": "45%"}, "Tauc gap": {"bar": "missed, with an error in a change of 23%, against a bar of 9% and 39% for predicting no change", "least_change_taken_as_resolved": "26%"}, "mean bond length": {"bar": "missed, with an error in a change of 2.7% among films, against a bar of 2% and 22% for predicting no change", "least_change_taken_as_resolved": "4%"}, "mean coordination number": {"bar": "missed, with an error in a change of 13% (15% among films), against a bar of 10% and 69% for predicting no change", "least_change_taken_as_resolved": "17%"}}}, "atoms_in_the_cell": {"Al": 6, "La": 10, "N": 28, "O": 30, "Si": 24}, "density_g_per_cm3": 4.093, "youngs_modulus_gpa": 138.918, "mean_coordination": 4.725, "mean_bond_length_angstrom": 2.036, "formation_energy_ev_per_atom": -2.275, "static_dielectric_constant": 12.444, "refractive_index": 1.953, "tauc_gap_ev": 4.702, "bulk_modulus_gpa": 101.82, "shear_modulus_gpa": 54.58, "electronic_dielectric_constant": 3.714, "hse06_gap_between_levels_at_gamma_ev": 4.392, "failures": [], "structure_from_the_learned_potential": {"cubic_cell_side_angstrom": 10.783, "positions_angstrom": {"Al": [[7.15, 10.238, 2.029], [10.425, 7.254, 4.198], [0.078, 10.581, 5.974], [2.799, 6.123, 3.823], [4.133, 3.989, 9.475], [5.817, 3.294, 1.404]], "La": [[9.047, 6.394, 9.554], [7.918, 5.585, 6.242], [10.072, 10.577, 10.679], [9.179, 2.096, 7.648], [1.942, 9.289, 3.651], [5.315, 8.214, 5.758], [5.523, 1.035, 8.306], [9.087, 4.809, 2.47], [3.643, 10.45, 0.588], [1.929, 3.016, 2.19]], "N": [[5.101, 7.386, 8.245], [7.893, 9.088, 0.648], [10.341, 10.762, 4.269], [0.08, 2.034, 9.386], [8.88, 0.197, 2.099], [1.932, 6.365, 0.09], [9.761, 9.71, 7.212], [10.328, 6.81, 7.35], [9.666, 8.414, 2.884], [0.135, 4.199, 0.606], [5.815, 5.026, 2.36], [4.4, 5.557, 10.313], [5.748, 3.129, 10.241], [2.644, 0.714, 8.887], [5.789, 1.221, 4.424], [6.958, 10.443, 6.69], [7.375, 2.716, 2.452], [2.455, 3.485, 10.073], [1.958, 0.049, 6.083], [7.49, 9.835, 3.939], [5.481, 9.758, 9.743], [5.659, 0.249, 1.658], [8.223, 1.682, 5.011], [3.799, 4.817, 4.803], [10.059, 2.637, 3.134], [0.069, 1.806, 5.963], [8.676, 3.849, 9.649], [6.836, 5.36, 8.603]], "O": [[1.773, 5.118, 6.577], [9.295, 5.945, 4.38], [1.453, 8.973, 7.774], [4.465, 2.471, 2.314], [3.49, 7.702, 4.317], [9.226, 6.607, 1.03], [3.946, 9.652, 7.559], [9.272, 2.075, 0.616], [3.037, 8.584, 9.841], [2.782, 2.687, 6.411], [0.162, 8.382, 10.098], [0.531, 5.109, 8.936], [9.9, 4.285, 6.893], [6.59, 6.698, 0.024], [1.947, 1.939, 4.063], [1.86, 8.909, 1.255], [1.124, 6.562, 3.636], [7.13, 7.337, 2.441], [7.707, 7.898, 6.343], [6.057, 6.301, 4.843], [3.049, 5.298, 2.18], [7.858, 8.636, 8.774], [4.143, 4.276, 7.706], [1.7, 1.217, 0.565], [7.841, 0.278, 9.567], [6.489, 3.882, 4.762], [4.487, 7.313, 1.472], [6.95, 2.782, 7.857], [0.355, 8.432, 5.422], [3.541, 0.027, 3.101]], "Si": [[0.096, 8.342, 7.087], [5.977, 6.563, 1.569], [1.323, 4.821, 10.33], [1.774, 1.71, 5.625], [5.41, 5.001, 4.114], [7.115, 0.245, 5.088], [3.483, 6.126, 0.822], [6.958, 2.466, 4.117], [4.413, 8.718, 8.897], [8.863, 1.863, 2.152], [4.872, 0.96, 2.958], [7.033, 3.775, 9.209], [0.317, 5.294, 7.312], [9.992, 3.145, 10.406], [1.74, 1.879, 9.789], [7.171, 9.608, 9.951], [3.208, 4.275, 6.378], [9.157, 9.934, 3.44], [8.095, 9.218, 7.205], [9.943, 1.667, 4.515], [5.668, 6.28, 9.397], [2.411, 10.336, 7.646], [8.517, 7.886, 1.706], [1.62, 8.026, 10.666]]}}, "structure_relaxed_by_dft": {"cubic_cell_side_angstrom": 10.791, "positions_angstrom": {"Al": [[7.165, 10.253, 2.043], [10.426, 7.247, 4.207], [0.101, 10.583, 5.991], [2.79, 6.139, 3.828], [4.127, 4.0, 9.473], [5.817, 3.279, 1.397]], "La": [[9.061, 6.374, 9.557], [7.907, 5.583, 6.265], [10.106, 10.571, 10.745], [9.166, 2.034, 7.676], [1.912, 9.313, 3.637], [5.32, 8.238, 5.752], [5.524, 1.038, 8.312], [9.086, 4.813, 2.477], [3.656, 10.459, 0.59], [1.92, 3.024, 2.196]], "N": [[5.12, 7.403, 8.232], [7.911, 9.117, 0.661], [10.343, 10.77, 4.293], [0.074, 2.006, 9.412], [8.898, 0.196, 2.122], [1.939, 6.377, 0.082], [9.776, 9.711, 7.221], [10.322, 6.804, 7.346], [9.668, 8.416, 2.9], [0.123, 4.208, 0.59], [5.817, 5.027, 2.348], [4.412, 5.572, 10.309], [5.738, 3.123, 10.234], [2.661, 0.72, 8.907], [5.791, 1.231, 4.441], [6.995, 10.474, 6.713], [7.381, 2.716, 2.456], [2.456, 3.483, 10.098], [1.979, 0.057, 6.092], [7.49, 9.848, 3.952], [5.501, 9.778, 9.745], [5.664, 0.247, 1.676], [8.231, 1.69, 5.009], [3.8, 4.836, 4.8], [10.068, 2.636, 3.144], [0.079, 1.8, 5.982], [8.679, 3.837, 9.659], [6.844, 5.355, 8.615]], "O": [[1.747, 5.103, 6.544], [9.287, 5.938, 4.387], [1.472, 8.976, 7.761], [4.461, 2.463, 2.319], [3.472, 7.729, 4.32], [9.226, 6.614, 1.021], [3.968, 9.682, 7.567], [9.277, 2.073, 0.629], [3.052, 8.596, 9.842], [2.801, 2.693, 6.393], [0.163, 8.388, 10.073], [0.55, 5.101, 8.925], [9.88, 4.279, 6.912], [6.601, 6.722, 0.011], [1.944, 1.925, 4.061], [1.827, 8.954, 1.224], [1.11, 6.545, 3.637], [7.135, 7.341, 2.432], [7.705, 7.909, 6.358], [6.053, 6.317, 4.839], [3.044, 5.307, 2.178], [7.879, 8.645, 8.794], [4.126, 4.299, 7.709], [1.707, 1.206, 0.579], [7.872, 0.292, 9.574], [6.492, 3.902, 4.756], [4.492, 7.325, 1.463], [6.959, 2.786, 7.851], [0.348, 8.434, 5.425], [3.545, 0.014, 3.12]], "Si": [[0.099, 8.338, 7.098], [5.986, 6.566, 1.556], [1.324, 4.828, 10.333], [1.779, 1.712, 5.631], [5.408, 5.017, 4.102], [7.124, 0.252, 5.102], [3.492, 6.128, 0.812], [6.963, 2.477, 4.123], [4.437, 8.732, 8.899], [8.87, 1.863, 2.166], [4.873, 0.96, 2.979], [7.036, 3.769, 9.216], [0.304, 5.288, 7.305], [9.995, 3.133, 10.416], [1.742, 1.877, 9.807], [7.195, 9.627, 9.966], [3.204, 4.289, 6.365], [9.165, 9.934, 3.468], [8.108, 9.23, 7.22], [9.961, 1.676, 4.535], [5.68, 6.299, 9.392], [2.427, 10.351, 7.654], [8.525, 7.897, 1.708], [1.627, 8.033, 10.655]]}}, "run_times": ["melt and quench on the learned potential PET-MAD-S 1.6 (with VASP's single points, to correct its pressure), 6 runs (98 to 101 atoms): 3,095 to 3,793 s each on 4 vCPUs (Intel Xeon).", "r²SCAN+rVV10 relaxation in VASP, 6 runs (98 to 101 atoms): 466 to 4,636 s each on 16 vCPUs (AMD EPYC).", "r²SCAN response to a field in VASP, 4 runs (98 atoms): 871 to 2,984 s each on 16 vCPUs (AMD EPYC, Intel Xeon).", "r²SCAN+rVV10 force constants in VASP, 4 runs (98 atoms): 718 to 1,255 s each on 16 vCPUs (AMD EPYC).", "r²SCAN+rVV10 elastic constants in VASP, 6 runs (98 to 101 atoms): 921 to 1,984 s each on 16 vCPUs (AMD EPYC).", "HSE06 levels in VASP, 4 runs (98 atoms): 199 to 245 s each on 16 vCPUs (AMD EPYC, Intel Xeon).", "r²SCAN optical spectrum in VASP, 4 runs (98 atoms): 595 to 1,161 s each on 16 vCPUs (AMD EPYC, Intel Xeon)."]}